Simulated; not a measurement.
{"material": "SrTl", "space_group": "Pm-3m (221)", "method": "Plane-wave PAW DFT in our DFT code, on a perfect, fully ordered crystal, which may really be disordered, or stable only at another pressure or temperature. The main method, r²SCAN, relaxed it at 0 K within its space group, and searched its primitive cell for a lower electronic or magnetic state. Its Fermi surface is in r²SCAN, PBEsol, LAK (the meta-GGA of Lebeda, Aschebrock and Kümmel), HSE06 and r²SCAN with spin–orbit coupling, all from that structure and any moments, with no further search. Spin–orbit coupling is left out unless it's named. The interpolated bands were cut into sheets at a row of energies, for a thermal mean at 295 K, and Chambers's formula was summed over the electrons' semiclassical orbits on them, without magnetic breakdown. Except in any section on phonons, the scattering isn't calculated. Every state is assumed to have either the same mean free path λ or the same relaxation time, whose size then cancels from the weak-field Hall coefficient.", "definitions": "The Hall tensor R is that of E = (R B) × J, and is negative for electrons. Its mean is a third of its trace. The Hall density is 1/|eR|, from that mean, and counts the carriers only for a single round pocket. ρλ is the resistivity times an equal path, and its mean is that of the mean conductivity. The Hall mobility is the size of the mean R over the mean resistivity, so in an anisotropic metal it mixes directions. It's left out where the anisotropy is extreme, or puts it above the mobility for every choice of axes. The ballistic conductance is per area of the named plane. x lies along a, y in the plane of a and b, and z at right angles to both.", "tests": "Our tests, as shares of a Hall tensor's largest component (or of 0.5e-10 m³/C, if that is more), for assumed scattering: in the main method, finer meshes and sheets moved about 4,000 metals' tensors at 0 K by a median 0.3%, about one in 100 by over 10%, and the worst by 56%. Our own sum over the triangles stands in for the orbits where the usual sheets failed, where ρλ differs over tenfold between directions, or where the tensors at 0 and 295 K lie very far apart. In PBEsol, VASP with BoltzTraP2 repeated 131 cells of up to 8 atoms within a median 2.5% for equal paths and 5% for equal times, though a tenth were over about 20% off, and the worst 73%. The finer settings moved the mean transverse magnetoresistance at 100 T nm by a median 0.3% of itself and up to 20%, where it's over 0.001%. HSE06's k-mesh is twice as coarse as the others', and neither it nor the phonons' meshes were tested.", "lab_check": "Our Hall coefficients missed their lab check, which was fixed beforehand for equal paths. In 15 nonmagnetic compounds at room temperature, two of them silicides and none an aluminide, the main method's differed from the measured ones by a median 59%, with one sign wrong, and 5 of 14 elements' signs were wrong too. For equal times the compounds' differed by 57%, with no sign wrong. With the phonons' own scattering they differed by 39%, with no sign wrong, in the 14 that gave a value. Most of the measurements are of films or were read off figures, and three doubtful ones were left out. Other studies of three of our worst misses, which we looked for only afterwards, differ from those used by up to tenfold and lie nearer to ours, so these figures may overstate our errors up to twofold.", "series": ["The Sr–Tl system: Hall coefficients", "Crystals in Pm-3m with 1 Tl and 1 X in the primitive cell: Hall coefficients", "Crystals in Pm-3m with 1 Sr and 1 X in the primitive cell: Hall coefficients"], "doubts": ["Some of these results are doubtful; see the notes after them."], "with_the_phonons'_scattering": {"method": "The linearised Boltzmann equation was solved at 295 K, at each functional's own 0 K lattice and without spin–orbit coupling, with harmonic phonons and their couplings from density-functional perturbation theory. It leaves out thermal expansion, anharmonicity, defects and all other scattering. The mean free path is ρλ over the resistivity, averaged over three axes.", "doubts": ["Some of these results are doubtful; see the notes after them."], "by_method": {"r²SCAN": {"Hall_coefficient_1e-10_m3_C": 1.24, "resistivity_uohm_cm": 33.6, "mean_free_path_nm": 4.08, "Hall_mobility_cm2_V_s": 3.7, "cell_lengths_A": [4.065, 4.065, 4.065]}, "PBEsol": {"Hall_coefficient_1e-10_m3_C": 1.39, "resistivity_uohm_cm": 30.4, "mean_free_path_nm": 4.49, "Hall_mobility_cm2_V_s": 4.6, "cell_lengths_A": [4.019, 4.019, 4.019]}, "RPBE": {"Hall_coefficient_1e-10_m3_C": 0.186, "resistivity_uohm_cm": 25.2, "mean_free_path_nm": 5.59, "Hall_mobility_cm2_V_s": 0.74, "cell_lengths_A": [4.191, 4.191, 4.191]}}, "the_resistivity's_lab_check": "This method missed its lab check. At room temperature the main method differed from the measured phonon-limited resistivities of 10 compounds by a factor of 1.6 on average (7 too low). Studies of one compound can differ by 70%. It differed from 16 less certain values, most of which include defects' resistance, by a factor of 1.9 on average (15 too low).", "notes_on_the_results": {"doubts": ["In RPBE the program puts the Hall tensor's numerical error at over 5%.", "In r²SCAN and PBEsol the program warned that its phonons hadn't converged with their meshes."]}}, "Hall_coefficient_at_295_K_for_assumed_scattering_1e-10_m3_C": {"r²SCAN": {"equal_mean_free_paths": 0.587, "equal_relaxation_times": 1.08}, "PBEsol": {"equal_mean_free_paths": -0.486, "equal_relaxation_times": 0.274}, "LAK": {"equal_mean_free_paths": 0.664, "equal_relaxation_times": 0.965}, "HSE06": {"equal_mean_free_paths": -0.057, "equal_relaxation_times": 0.82}, "r²SCAN with spin–orbit coupling": {"equal_mean_free_paths": 0.146, "equal_relaxation_times": 0.106}}, "its_mean_for_equal_paths": {"sign": "The methods disagree on its sign.", "range_across_methods_1e-10_m3_C": 1.15, "as_percent_of_their_mean_size": 300.0, "equal_times_give_the_opposite_sign_in": ["PBEsol", "HSE06"]}, "from_that_mean": {"r²SCAN": {"sign": "as of holes", "Hall_density_1e22_per_cm3": 10.6, "Hall_density_per_atom": 3.57, "Hall_mobility_for_each_nm_of_path_cm2_V_s": 0.429}, "LAK": {"sign": "as of holes", "Hall_density_1e22_per_cm3": 9.41, "Hall_density_per_atom": 3.16, "Hall_mobility_for_each_nm_of_path_cm2_V_s": 0.488}, "r²SCAN with spin–orbit coupling": {"sign": "as of holes", "Hall_density_1e22_per_cm3": 42.8, "Hall_density_per_atom": 14.4, "Hall_mobility_for_each_nm_of_path_cm2_V_s": 0.0962}}, "by_band_in_r²SCAN_for_equal_paths": {"about": "The bands near the Fermi level, upwards in energy, but for those with next to no part. Two that a screw axis sticks together on a face of the zone count as one.", "bands": [{"percent_of_the_conductivity": 19.8, "part_of_the_mean_Hall_coefficient_1e-10_m3_C": 1.39}, {"percent_of_the_conductivity": 65.5, "part_of_the_mean_Hall_coefficient_1e-10_m3_C": 0.211}, {"percent_of_the_conductivity": 14.7, "part_of_the_mean_Hall_coefficient_1e-10_m3_C": -1.01}]}, "magnetoresistance": {"about": "The rise of the resistivity in a field, in % and to no finer than 0.001, for equal paths. It depends only on the field times the path. A mean is over fields and currents along x, y and z. These values have no lab check.", "transverse_mean": {"r²SCAN": {"100 T nm": 1.2, "1000 T nm": 27.0}, "PBEsol": {"100 T nm": 1.3, "1000 T nm": 29.0}, "LAK": {"100 T nm": 1.1, "1000 T nm": 27.0}, "HSE06": {"100 T nm": 1.4, "1000 T nm": 29.0}, "r²SCAN with spin–orbit coupling": {"100 T nm": 0.64, "1000 T nm": 24.0}}, "longitudinal_mean": {"r²SCAN": {"100 T nm": 0.23, "1000 T nm": 3.4}, "PBEsol": {"100 T nm": 0.46, "1000 T nm": 5.7}, "LAK": {"100 T nm": 0.18, "1000 T nm": 3.1}, "HSE06": {"100 T nm": 0.47, "1000 T nm": 5.0}, "r²SCAN with spin–orbit coupling": {"100 T nm": 0.16, "1000 T nm": 2.7}}}, "Fermi_surface": {"r²SCAN": {"rho_lambda_1e-16_ohm_m2": 13.7, "mean_speed_1e5_m_s": 9.29, "ballistic_conductance_1e15_S_m2": {"(001)": 0.451, "(110)": 0.554, "(111)": 0.606}}, "PBEsol": {"rho_lambda_1e-16_ohm_m2": 13.7, "mean_speed_1e5_m_s": 8.29, "ballistic_conductance_1e15_S_m2": {"(001)": 0.457, "(110)": 0.554, "(111)": 0.601}}, "LAK": {"rho_lambda_1e-16_ohm_m2": 13.6, "mean_speed_1e5_m_s": 9.5, "ballistic_conductance_1e15_S_m2": {"(001)": 0.455, "(110)": 0.558, "(111)": 0.61}}, "HSE06": {"rho_lambda_1e-16_ohm_m2": 13.4, "mean_speed_1e5_m_s": 10.1, "ballistic_conductance_1e15_S_m2": {"(001)": 0.462, "(110)": 0.565, "(111)": 0.618}}, "r²SCAN with spin–orbit coupling": {"rho_lambda_1e-16_ohm_m2": 15.1, "mean_speed_1e5_m_s": 8.19, "ballistic_conductance_1e15_S_m2": {"(001)": 0.408, "(110)": 0.499, "(111)": 0.545}}}, "at_0_K": {"Hall_coefficient_1e-10_m3_C": {"r²SCAN": {"equal_mean_free_paths": 0.684, "equal_relaxation_times": 1.11}}, "largest_change_of_a_component_with_finer_meshes_and_sheets_in_r²SCAN": {"equal_mean_free_paths": {"1e-10_m3_C": 0.001, "percent_of_the_largest_component": 0.1}, "equal_relaxation_times": {"1e-10_m3_C": 0.002, "percent_of_the_largest_component": 0.2}}}, "copper_calculated_likewise": {"Hall_coefficient_at_295_K_1e-10_m3_C": {"with_the_phonons'_scattering": {"r²SCAN": -0.399, "PBEsol": -0.389, "RPBE": -0.477}, "equal_mean_free_paths": {"r²SCAN": -0.357, "PBEsol": -0.358, "LAK": -0.35, "HSE06": -0.375}, "equal_relaxation_times": {"r²SCAN": -0.452, "PBEsol": -0.453, "LAK": -0.444, "HSE06": -0.472}}, "transverse_magnetoresistance_at_100_T_nm_percent": {"r²SCAN": 0.027, "PBEsol": 0.027, "LAK": 0.027, "HSE06": 0.028}}, "structure_in_r²SCAN": {"conventional_cell": {"lengths_A": [4.065, 4.065, 4.065], "angles_deg": [90.0, 90.0, 90.0]}, "primitive_vectors_A": [[4.065, 0.0, 0.0], [0.0, 4.065, 0.0], [0.0, 0.0, 4.065]], "fractional_sites": [["Sr", 0.0, 0.0, 0.0], ["Tl", 0.5, 0.5, 0.5]]}, "notes_on_the_results": {"doubts": ["In r²SCAN its bands' parts of the mean Hall coefficient for equal paths nearly cancel, so unequal scattering could change even its sign."]}, "run_times": ["r²SCAN relaxation of the crystal, with a search for lower electronic states, in our DFT code (2 atoms): 21 s on 32 vCPUs (Intel Xeon).", "r²SCAN Fermi sheets at 295 K, with their orbits in a magnetic field, in our DFT code (2 atoms): 123 s on 16 vCPUs (Intel Xeon).", "r²SCAN Fermi sheets at 0 K, with their orbits in a magnetic field, in our DFT code, 2 runs (2 atoms): 18 to 20 s each on 16 vCPUs (Intel Xeon).", "PBEsol Fermi sheets at 295 K, with their orbits in a magnetic field, in our DFT code (2 atoms): 66 s on 16 vCPUs (AMD EPYC).", "LAK Fermi sheets at 295 K, with their orbits in a magnetic field, in our DFT code (2 atoms): 85 s on 16 vCPUs (AMD EPYC).", "HSE06 Fermi sheets at 295 K, with their orbits in a magnetic field, in our DFT code (2 atoms): 68 s on 16 vCPUs (AMD EPYC).", "r²SCAN with spin–orbit coupling Fermi sheets at 295 K, with their orbits in a magnetic field, in our DFT code (2 atoms): 43 s on 16 vCPUs (AMD EPYC).", "r²SCAN phonons and their Hall coefficient, in our DFT code (2 atoms): 308 s on 32 vCPUs (Intel Xeon).", "PBEsol relaxation of the crystal, with a search for lower electronic states, in our DFT code (2 atoms): 30 s on 32 vCPUs (Intel Xeon).", "PBEsol phonons and their Hall coefficient, in our DFT code (2 atoms): 439 s on 32 vCPUs (AMD EPYC 9755).", "RPBE relaxation of the crystal, with a search for lower electronic states, in our DFT code (2 atoms): 29 s on 32 vCPUs (Intel Xeon).", "RPBE phonons and their Hall coefficient, in our DFT code (2 atoms): 130 s on 32 vCPUs (AMD EPYC)."]}